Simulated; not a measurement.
{"formula": "AgPt2O6", "space_group": "P-31m", "property": "relaxed structure and formation energy", "method": {"name": "r²SCAN", "program": "our DFT code", "known_error": "On oxides and halides in our tests, it missed measured formation enthalpies by 0.07 eV per atom and volumes by 1% on average. Its competing phases and elements may have used any of our builds. Put on one zero, their energies agreed within 0.13 meV per atom in nine of ten, but about one magnetic run in fifty ended in another state."}, "notes": ["A learned potential took the relaxation's first steps, and DFT finished it. No distortion of lower symmetry was looked for, except any that an order of spins or orbitals brings, so the crystal may be unstable against one.", "The values with spin–orbit coupling rest on a further run, with no atom moved and the spins started along c. All the others leave it out. In our tests on six compounds, our DFT code and VASP differed by 0.01 eV per atom on average in the coupling's effect on the formation energy.", "The hull is built from a list of measured and predicted phases of these elements, in the same method. Most of those were relaxed by a learned potential and then loosely by DFT, which in a few left the potential's cell as it was.", "In our tests the cohesive energies of 22 transition metals missed by 0.4 eV per atom on average, and a compound carries its elements' errors in proportion.", "The states at the Fermi level are averaged over about 0.1 eV.", "The formation energy is relative to fcc Ag, fcc Pt and O₂ molecules.", "Our list of phases has no other structure of this formula, so none was compared.", "Without a U, r²SCAN can turn an insulating oxide or halide with moments into a metal.", "r²SCAN can give a metal moments that are too large, or that the real one lacks, and can choose the wrong order."], "structure": {"cell": {"a": 5.216, "c": 4.495}, "sites": [["Ag", "1a", 0, 0, 0], ["Pt", "2d", "1/3", "2/3", 0.5], ["O", "6k", 0.367, 0, 0.2613]], "relaxed_in": "r²SCAN", "before_relaxation": {"source": "a calculated one from the Alexandria database", "space_group": "P-31m", "cell": {"a": 5.293, "c": 4.632}, "sites": [["Ag", "1a", 0, 0, 0], ["Pt", "2d", "1/3", "2/3", 0.5], ["O", "6k", 0.3697, 0, 0.2645]]}}, "values": {"formation_energy_eV_per_atom": -0.361, "energy_above_hull_meV_per_atom": 107, "cohesive_energy_eV_per_atom": 3.84, "band_gap_eV": 0.0, "states_at_fermi_level_per_eV_per_atom": 0.59, "unenhanced_sommerfeld_coefficient_mJ_per_K2_per_mol_of_atoms": 1.4, "density_g_per_cm3": 9.31, "volume_Å3_per_atom": 11.77, "magnetic_order": "antiferromagnetic", "kind_of_order_is_decided_in_this_method": true, "net_moment_μB_per_formula_unit": 0.0, "formation_energy_with_spin_orbit_eV_per_atom": -0.391, "band_gap_with_spin_orbit_eV": 0.0, "states_at_fermi_level_with_spin_orbit_per_eV_per_atom": 0.64, "dimensions_of_bonding": 3, "is_polar": false, "nearest_neighbours_Å": {"Pt–O": 1.97, "Ag–O": 2.25}, "neighbours": {"Ag": "6 O at 2.25 Å [AgO₆ octahedron, angles 85 to 95°]", "Pt": "6 O at 1.97 Å [PtO₆ octahedron, angles 81 to 93°]", "O": "2 Pt at 1.97 Å (99° apart) and 1 Ag at 2.25 Å"}, "shortest_distances_of_other_pairs_Å": {"Pt–Pt": 3.01, "Ag–Pt": 3.76}, "lowest_mixture_of_other_formulas": [{"formula": "AgPtO3", "space_group": "Cmmm", "share_of_atoms": 0.556, "formation_energy_eV_per_atom": -0.463, "structure_is_from": "our own calculations"}, {"formula": "PtO2", "space_group": "Pnnm", "share_of_atoms": 0.333, "formation_energy_eV_per_atom": -0.625, "structure_is_from": "the Materials Project"}, {"formula": "O2", "space_group": "C2/m", "share_of_atoms": 0.111, "formation_energy_eV_per_atom": -0.028, "structure_is_from": "the Materials Project"}], "energy_above_that_mixture_meV_per_atom": 107}, "notes_on_the_results": {"notes": ["Through its 6 O, Ag shares corners with 12 Pt. Through its 6 O, Pt shares edges with 3 Pt, and corners with 6 Ag."]}, "run_times": {"relaxation_and_ground_state": ["The learned potential PET-MAD, first guess at the structure, which DFT may not use (9 atoms): 17 s on 4 vCPUs (Intel Xeon).", "Our DFT code, r²SCAN single point, 8 runs: from 6 s (9 atoms, 324 k-points, light settings) to 21 s (9 atoms, 324 k-points, spin-polarised, light settings) on 4 vCPUs, summing to 98 s.", "Our DFT code, r²SCAN single point, 9 runs (spin-polarised): from 7 s (18 atoms, 196 k-points, light settings) to 17 s (9 atoms, 1,200 k-points) on 16 vCPUs, summing to 1.9 min.", "Our DFT code, r²SCAN relaxation, 2 runs (spin-polarised): 25 s (9 atoms, 441 k-points, 7 steps) and 32 s (18 atoms, 600 k-points, 6 steps) on 16 vCPUs (AMD EPYC).", "Our DFT code, r²SCAN single point with band energies (18 atoms, 600 k-points, bands at 151 k-points, spin-polarised): 26 s on 16 vCPUs (AMD EPYC).", "Our DFT code, r²SCAN single point with density of states (18 atoms, 144 k-points, 1,152-point k-mesh for the density of states, spin-polarised): 14 s on 16 vCPUs (AMD EPYC).", "Our DFT code, r²SCAN+SOC single point with density of states (18 atoms, 144 k-points, 1,152-point k-mesh for the density of states): 60 s on 16 vCPUs (Intel Xeon).", "Together these used 81 vCPU-minutes."]}}